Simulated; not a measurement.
{"formula": "ScCo5P3", "space_group": "Pnma", "property": "relaxed structure and formation energy", "method": {"name": "r²SCAN", "program": "dft", "known_error": "On magnetic metals in our tests, it missed measured formation enthalpies by 0.08 eV per atom and volumes by 2% on average. Its competing phases and elements may have used one too. Put on one zero, their energies agreed within 0.13 meV per atom in nine of ten, but about one magnetic run in fifty ended in another state."}, "notes": ["A learned potential took the relaxation's first steps, and DFT finished it. No distortion of lower symmetry was looked for, except any that an order of spins or orbitals brings, so the crystal may be unstable against one.", "The hull is built from a list of measured and predicted phases of these elements, in the same method. Most of those were relaxed by a learned potential and then loosely by DFT, which in a few left the potential's cell as it was.", "In our tests the cohesive energies of 22 transition metals missed by 0.4 eV per atom on average, and a compound carries its elements' errors in proportion.", "The states at the Fermi level are averaged over about 0.1 eV.", "A label such as Co1 counts that element's sites, in the structure's order.", "The formation energy is relative to hcp Sc (ferromagnetic in r²SCAN, unlike the real metal; the moments lower that metal by about 40 meV per Sc atom), ferromagnetic fcc Co (lower in r²SCAN than its usual form) and black P (measured enthalpies usually start from red P or else from white P, which lies higher).", "Our list of phases has no other structure of this formula, so none was compared.", "r²SCAN puts the magnetic metals Cr, Fe and Co too low in energy beside many of their compounds, so one that has been made can seem unstable, most of all where that element is among its competing phases. In our tests, the formation energies of CoSb, Co₂P, Zr₂Co, HfCo₂, FeGe, FeSi and Cr₃Si lay about 0.1 to 0.2 eV per atom above measured ones, but those of Pt's alloys with Cr or Fe (CrPt₃, FePt, FePt₃ and Fe₃Pt) lay about as far below.", "r²SCAN can give a metal moments that are too large, or that the real one lacks, and can choose the wrong order."], "caution": "Some of these results are doubtful; see the notes after them.", "structure": {"cell": {"a": 11.525, "b": 3.564, "c": 10.06}, "sites": [["Sc", "4c", 0.202, 0.25, 0.0798], ["Co", "4c", 0.1755, 0.25, 0.7773], ["Co", "4c", 0.2, 0.25, 0.3819], ["Co", "4c", 0.4324, 0.25, 0.9645], ["Co", "4c", 0.4851, 0.25, 0.5934], ["Co", "4c", 0.49, 0.25, 0.2132], ["P", "4c", 0.1166, 0.25, 0.5789], ["P", "4c", 0.366, 0.25, 0.7648], ["P", "4c", 0.3908, 0.25, 0.4011]], "relaxed_in": "r²SCAN", "before_relaxation": {"source": "a calculated one from the Materials Project", "space_group": "Pnma", "cell": {"a": 11.617, "b": 3.579, "c": 10.166}, "sites": [["Sc", "4c", 0.2032, 0.25, 0.0822], ["Co", "4c", 0.1766, 0.25, 0.779], ["Co", "4c", 0.1992, 0.25, 0.3833], ["Co", "4c", 0.4312, 0.25, 0.9668], ["Co", "4c", 0.4856, 0.25, 0.5917], ["Co", "4c", 0.4909, 0.25, 0.2177], ["P", "4c", 0.1142, 0.25, 0.5817], ["P", "4c", 0.3691, 0.25, 0.7665], ["P", "4c", 0.3894, 0.25, 0.4015]]}}, "values": {"formation_energy_eV_per_atom": -0.787, "energy_above_hull_meV_per_atom": 0, "cohesive_energy_eV_per_atom": 4.99, "band_gap_eV": 0.0, "states_at_fermi_level_per_eV_per_atom": 0.27, "unenhanced_sommerfeld_coefficient_mJ_per_K2_per_mol_of_atoms": 0.64, "density_g_per_cm3": 6.95, "volume_Å3_per_atom": 11.48, "magnetic_order": "antiferromagnetic", "kind_of_order_is_decided_in_this_method": false, "net_moment_μB_per_formula_unit": 0.0, "dimensions_of_bonding": 3, "is_polar": false, "nearest_neighbours_Å": {"Co–P": 2.11, "Sc–P": 2.69}, "neighbours": {"Sc": "6 P (2 at 2.69 and 4 at 2.75 Å), 12 Co at 2.80 to 3.58 Å and 2 Sc at 3.56 Å [ScP₆ trigonal prism; 2 more P at 3.59 to 3.69 Å]", "Co1, Co2 and Co4": "4 P at 2.11 to 2.30 Å, 5 Co at 2.49 to 2.69 Å and 3 Sc at 2.80 to 3.06 Å [CoP₄ tetrahedron, angles 101 to 114°]", "Co3": "4 P (1 at 2.15, 1 at 2.17 and 2 at 2.19 Å), 7 Co at 2.47 to 2.68 Å and 1 Sc at 2.90 Å [CoP₄ tetrahedron, angles 99 to 113°]", "Co5": "5 P (1 at 2.21, 2 at 2.44 and 2 at 2.55 Å), 8 Co at 2.59 to 2.69 Å and 1 Sc at 3.21 Å", "P1": "7 Co (5 at 2.11 to 2.20 and 2 at 2.55 Å) and 2 Sc at 2.75 Å", "P2 and P3": "7 Co at 2.15 to 2.44 Å and 2 Sc at 2.69 to 2.75 Å"}, "lowest_mixture_of_other_formulas": [{"formula": "Sc2Co12P7", "space_group": "P-6", "share_of_atoms": 0.933, "formation_energy_eV_per_atom": -0.738, "structure_is_from": "the Materials Project"}, {"formula": "ScCoP", "space_group": "Pnma", "share_of_atoms": 0.067, "formation_energy_eV_per_atom": -1.15, "structure_is_from": "the Materials Project"}], "energy_above_that_mixture_meV_per_atom": -21}, "notes_on_the_results": {"notes": ["Through its 6 P, Sc shares faces with 2 Sc, edges with 12 Co, and corners with 18 Co. Through their 4 P, Co1, Co2 and Co4 each share edges with 3 Sc and 5 Co, and corners with 2 Sc and 14 Co (Co–P–Co 101 to 145°). Through its 4 P, Co3 shares edges with 1 Sc and 7 Co, and corners with 6 Sc and 10 Co (Co–P–Co 104 to 136°). Through its 5 P, Co5 shares edges with 2 Sc and 10 Co, and corners with 6 Sc and 10 Co (Co–P–Co 116 to 139°).", "The relaxed crystal is itself among the listed phases, one from the Materials Project, and the Materials Project or the COD lists a sample in its space group.", "The magnetic order is undecided, since the lowest states are too close to rank with confidence."]}, "run_times": {"relaxation_and_ground_state": ["The learned potential PET-OMat, first guess at the structure, which DFT may not use (36 atoms): 18 s on 4 vCPUs (Intel Xeon).", "r²SCAN single point (36 atoms, 24 k-points, spin-polarised): 59 s on 4 vCPUs (AMD EPYC).", "r²SCAN single point, 24 runs: from 20 s (36 atoms, 126 k-points, light settings) to 3.5 min (36 atoms, 240 k-points, spin-polarised) on 16 vCPUs (AMD EPYC), summing to 54 min.", "r²SCAN relaxation, 4 runs (36 atoms, spin-polarised): from 89 s (96 k-points, 6 steps) to 3.2 min (240 k-points, 4 steps) on 16 vCPUs (AMD EPYC), summing to 9.3 min.", "r²SCAN single point, with its SCF unconverged, 14 runs (36 atoms, 126 k-points, spin-polarised, light settings): 4.8 to 16 min each on 16 vCPUs (AMD EPYC), summing to 2.8 h.", "r²SCAN single point, 20 runs (36 atoms, 126 k-points, spin-polarised, light settings): 3.2 to 17 min each on 32 vCPUs, summing to 3.5 h.", "r²SCAN single point, 23 runs (36 atoms, 126 k-points, spin-polarised, light settings): 1.9 to 5.7 min each on 16 vCPUs (AMD EPYC), summing to 87 min.", "r²SCAN single point with band energies (36 atoms, 240 k-points, bands at 180 k-points, spin-polarised): 3.4 min on 16 vCPUs (AMD EPYC).", "Together these used 197 vCPU-hours."]}}